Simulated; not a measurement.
{"formula": "LaAgGa6", "space_group": "P4/mmm", "property": "electric field gradients and quadrupole couplings", "method": {"name": "r²SCAN", "program": "dft", "known_error": "In our tests on 74 crystals, 83 quadrupole couplings of various elements lay typically 10% from the measured ones, and within 25% four times in five, though small ones can be far off."}, "notes": ["The gradients are for atoms at rest. Vzz is the tensor's principal value of largest size. A coupling is the size of eQVzz/h, for the isotope's tabulated quadrupole moment Q (Stone, IAEA, INDC(NDS)-0833, 2021). A site's number counts its element's sites in the structure's order."], "caution": "Some of these results are doubtful; see the notes after them.", "structure": {"cell": {"a": 4.54, "c": 7.67}, "sites": [["La", "1a", 0, 0, 0], ["Ag", "1b", 0, 0, 0.5], ["Ga", "2h", 0.5, 0.5, 0.159], ["Ga", "4i", 0, 0.5, 0.3245]], "relaxed_in": "r²SCAN", "starting_structure": "a calculated one from the Alexandria database"}, "values": {"sites": {"La": {"Vzz_1e21_V_per_m2": null}, "Ag": {"Vzz_1e21_V_per_m2": 2.15, "asymmetry": 0.0}, "Ga1": {"Vzz_1e21_V_per_m2": -2.97, "asymmetry": 0.0, "Vzz_axis": "along c (towards a neighbouring Ga)", "isotope": "69Ga", "quadrupole_coupling_size_MHz": 12.3, "highest_NQR_line_MHz": 6.14}, "Ga2": {"Vzz_1e21_V_per_m2": -4.65, "asymmetry": 0.72, "Vzz_axis": "along c (towards a neighbouring Ga)", "isotope": "69Ga", "quadrupole_coupling_size_MHz": 19.2, "highest_NQR_line_MHz": 10.4}}}, "ground_state": {"method": "r²SCAN", "program": "dft", "energy_above_hull_meV_per_atom": 0, "magnetic_order": "none"}, "notes_on_the_results": {"notes": ["In 10²¹ V/m², Vzz comes out as +0.02 (asymmetry 0.00) at La. That isn't given as a value, since it changes much with the k-points.", "By Löwdin's projections, Ga1's p orbital along the axis of Vzz holds 0.77 electrons, and the two across it 0.75 each on average; Ga2's p orbital along the axis of Vzz holds 0.76 electrons, and the two across it 0.67 each on average. These counts move charge from anions to cations, so they compare only between sites with like neighbours, and to about 0.03 electron. In our tests an imbalance of under 0.2 electron followed the gradient poorly.", "At Ag, a coarser mesh of k-points may change the gradient by up to a quarter, or by 0.04 × 10²¹ V/m² where it is small."]}, "run_times": {"this_property": ["r²SCAN single point with electric field gradients (8 atoms, 2,592 k-points): 15 s on 16 vCPUs (AMD EPYC).", "r²SCAN single point with electric field gradients (8 atoms, 1,210 k-points): 24 s on 4 vCPUs (AMD EPYC).", "r²SCAN single point (8 atoms, 576 k-points): 34 s on 4 vCPUs (AMD EPYC).", "Together these used 7.9 vCPU-minutes."]}}